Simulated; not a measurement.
{"formula": "Yb3Pt2Ga9", "space_group": "Immm", "property": "electric field gradients and quadrupole couplings", "method": {"name": "r²SCAN", "program": "dft", "known_error": "These runs use's own PAW data, which differ from the ground state's."}, "notes": ["The gradients are for atoms at rest. Vzz is the tensor's principal value of largest size. A coupling is the size of eQVzz/h, for the isotope's tabulated quadrupole moment Q (Stone, IAEA, INDC(NDS)-0833, 2021). A site's number counts its element's sites in the structure's order.", "Spin–orbit coupling is left out, which can move the gradients at and beside Yb and Pt. In our tests it moved some heavy elements' by next to nothing, and Bi's in Bi₂Se₃ by over half.", "We haven't compared a gradient at Pt with measurement, so the known error doesn't cover it.", "The remaining notes are on the crystal's structure and ground state.", "r²SCAN binds trivalent Yb too weakly, by about 0.6 eV for each Yb atom beyond its usual error, and divalent YbCl₂ by 0.4, in our tests against measurement. It also puts Yb's filled 4f levels too high, which narrows the gap of a compound of divalent Yb or closes it."], "caution": "Some of these results are doubtful; see the notes after them.", "values": {"sites": {"Yb1": {"Vzz_1e21_V_per_m2": null}, "Yb2": {"Vzz_1e21_V_per_m2": null}, "Pt": {"Vzz_1e21_V_per_m2": -8.47, "asymmetry": 0.61, "Vzz_axis": "along c"}, "Ga1": {"Vzz_1e21_V_per_m2": -2.85, "asymmetry": 0.18, "isotope": "69Ga", "quadrupole_coupling_size_MHz": 11.8, "highest_NQR_line_MHz": 5.92}, "Ga2": {"Vzz_1e21_V_per_m2": 4.53, "asymmetry": 0.38, "isotope": "69Ga", "quadrupole_coupling_size_MHz": 18.7, "highest_NQR_line_MHz": 9.59}, "Ga3": {"Vzz_1e21_V_per_m2": 2.89, "asymmetry": 0.12, "isotope": "69Ga", "quadrupole_coupling_size_MHz": 11.9, "highest_NQR_line_MHz": 5.98}}}, "structure": {"cell": {"a": 4.21, "b": 9.651, "c": 12.334}, "sites": [["Yb", "2a", 0, 0, 0], ["Yb", "4i", 0, 0, 0.3023], ["Pt", "4h", 0, 0.1902, 0.5], ["Ga", "2d", 0.5, 0, 0.5], ["Ga", "8l", 0, 0.2812, 0.1365], ["Ga", "8l", 0, 0.3688, 0.3419]], "relaxed_in": "r²SCAN", "starting_structure": "a calculated one from the Materials Project"}, "ground_state": {"method": "r²SCAN", "program": "dft", "energy_above_hull_meV_per_atom": 27, "magnetic_order": "none"}, "notes_on_the_results": {"notes": ["In 10²¹ V/m², Vzz comes out as −6.89 (asymmetry 0.03) at Yb1 and −8.18 (asymmetry 0.07) at Yb2. That isn't given as a value, since the f shell may be partly filled, and this calculation can't be relied on for which of its orbitals are filled.", "By Löwdin's projections in the DFT code, Pt's d orbitals hold 8.98 electrons, and dxy + dx²−y² − (dxz + dyz)/2 − dz² is +0.03, with z along the axis of Vzz. These counts move charge from anions to cations, so they compare only between sites with like neighbours, and to about 0.03 electron. A positive imbalance makes Vzz more positive, but uneven p orbitals, which aren't counted, often outweigh it.", "The gradient at Pt is what is left of large parts that cancel.", "At Ga1, Ga2 and Ga3, a coarser mesh of k-points may change the gradient by up to a quarter, or by 0.04 × 10²¹ V/m² where it is small."]}, "run_times": {"this_property": ["r²SCAN single point with electric field gradients (14 atoms, 768 k-points): 1.7 min on 4 vCPUs (Intel Xeon).", "r²SCAN single point with electric field gradients on a coarser k-mesh as a check (14 atoms, 375 k-points): 74 s on 4 vCPUs (Intel Xeon).", "r²SCAN single point (14 atoms, 375 k-points): 39 s on 16 vCPUs (AMD EPYC).", "Together these used 22 vCPU-minutes."]}}